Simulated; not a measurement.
{"material": "amorphous SiO₂/largely crystalline HfO₂ with an oxide layer of 50% Al and 50% Dy", "family": "dipole layers between amorphous silica and largely crystalline hafnia", "design": {"dopant": "Al", "codopant": "Dy", "share": 50}, "added_cations_1e14_per_cm2": {"Al": 3.63, "Dy": 3.63}, "method": "Learned potentials made this structure. NEP89 quenched the two films, and PET-MAD relaxed them, and then, with every mass set to 25 u, melted the middle of the stack at 5000 K, held it at 3200 K for 4.5 ps, cooled it to 1400 K in 9 ps and then to 100 K, and relaxed it. r²SCAN in our DFT code at 500 eV (PAW, Γ point, dipole correction) then relaxed it for up to 12 steps, towards 0.12 eV/Å. Atoms tagged 0 stayed where the potentials put them, and those tagged 2 moved as one body. The undoped stacks' and crystalline oxides' values were calculated beforehand in our DFT code, with the same PAW files. A threshold shift is the vacuum step of a blank, which is the same stack with a layer of HfO₂, less this stack's. The learned potential is poor for open 4f shells, so it melted Y in place of Dy, and only the DFT relaxation tells the two apart. There Dy is trivalent, with its 4f electrons held in the core, so their levels are left out of the gap.", "check_against_measurements": "This method missed its check: for six elements, differences between mean shifts were 0.32 V off, where 0.25 was allowed and predicting no change gives 0.44. That supports a large change's direction, and not its size. The other quantities are unchecked. Measured with Al alone, in other stacks: +40 mV for each 10¹⁴/cm² (Suarez-Segovia et al., IEEE Electron Device Letters), and +0.12 V for 0.56 nm of its oxide (Zheng et al., IEEE Transactions on Electron Devices, 2022). Measured with Dy alone, in other stacks: about −0.25 V from a 1 nm cap, of which an unknown share reached the interface (Van Elshocht et al., Journal of Vacuum Science and Technology B 27, 209, 2009).", "limits": "There is no silicon channel, gate metal or fixed charge, and the layer was put at the interface by hand. The potentials have no explicit long-range electrostatics. PET-MAD's energies favour large dipoles more than r²SCAN's do, so it probably exaggerates differences between layers. The slab's free faces can set its gap. The melt's height is fixed by an assumed volume for each oxide, which the added thickness mostly repeats.", "note": "This is one small glass. Its step scatters from glass to glass by 0.6 to 1.2 V, depending on the layer, so only the mean of many is a prediction. A state's shares are as our DFT code divides it among the atoms, and another division would give other shares.", "caution": "Some of these results are doubtful; see the notes after them.", "zero_of_the_shifts": "The blank only adds HfO₂ to HfO₂, which should shift nothing, yet its vacuum step lies 0.26 ± 0.05 V from that of the stack with no layer, for an unknown cause. So the zero of these shifts is unsure by about that much, and those from the blank were mostly more negative than the measured ones. This layer's mean shift is negative from the blank and positive from the stack with no layer, so the calculation doesn't show which way it moves a threshold.", "threshold_shift_of_all_cells_V": {"mean": -0.203, "standard_error": 0.077, "cells": 127, "mean_from_the_stack_with_no_layer": 0.067}, "r2SCAN": {"vacuum_step_hafnia_less_silica_eV": -1.008, "slab_gap_eV": 4.357, "highest_filled_state_shares": {"O": 0.95, "Si": 0.03, "Hf": 0.01, "Dy": 0.02, "Al": 0.0}, "lowest_empty_state_shares": {"O": 0.53, "Si": 0.01, "Hf": 0.24, "Dy": 0.2, "Al": 0.02}, "threshold_shift_V": -0.388, "largest_force_left_eV_per_angstrom": 0.681, "dopants": {"Al": {"effective_coordination_number": 4.21, "oxygen_bond_angstrom": 1.82, "share_of_its_oxygens_on_Si": 0.19, "share_of_its_oxygens_on_Hf": 0.81}, "Dy": {"effective_coordination_number": 5.4, "oxygen_bond_angstrom": 2.296, "share_of_its_oxygens_on_Si": 0.33, "share_of_its_oxygens_on_Hf": 0.76}}, "Si_O_Si_bridges": 43, "oxygens_on_one_Si": 10, "O_O_bonds": 0}, "structure_from_the_learned_potentials": {"cell_angstrom": [10.5, 10.5, 29.0], "elements": "O O Si O Si O O O O O Si Si O O O O O O O Si O O Si O O O O O Si O O O O Si O Si O Si O O Si O O O Si O O O Si O Si Si Si Si Si O O O O O O O O O Si Si Si Si O Si O Si O O O Hf O O O O O O O Hf Hf O O O O O Hf Hf O O O O O O Hf Hf O O Hf O Hf O O Hf Hf O Hf Hf O O Hf O Hf O O Hf O O O O O O Hf O Hf O O Hf O O O Hf O Hf Hf O O Hf Hf O O O O Dy Dy O Dy O Al O Al Dy O Al O O O O O Al", "tags": "11101100100001111100010011001010101110101001101101000000001100000111111121221212111222211121221111211111122112211222122221212222112211121122211211111111111111111111", "positions_angstrom": [[2.054, 4.237, 12.781], [10.131, 4.671, 9.455], [1.337, 0.661, 9.355], [2.556, 7.418, 8.739], [1.068, 2.384, 15.842], [8.316, 1.319, 13.848], [2.048, 0.667, 7.912], [3.734, 3.728, 5.979], [1.336, 9.606, 9.859], [0.396, 8.59, 7.695], [4.088, 7.032, 8.389], [5.14, 9.681, 6.86], [4.251, 5.845, 7.302], [3.745, 1.92, 12.617], [2.254, 10.225, 12.724], [8.147, 4.421, 12.365], [0.162, 7.302, 9.814], [0.485, 5.731, 11.702], [7.866, 5.01, 7.59], [4.957, 4.532, 6.663], [5.914, 10.472, 8.062], [8.198, 0.008, 9.389], [1.022, 4.642, 8.553], [4.654, 8.32, 7.599], [6.534, 2.356, 12.202], [6.316, 8.886, 10.16], [7.579, 8.41, 7.89], [7.849, 2.363, 8.329], [7.579, 3.255, 11.356], [9.134, 9.117, 5.818], [0.165, 3.713, 15.533], [1.551, 3.405, 7.641], [7.007, 4.036, 10.036], [1.189, 8.236, 9.043], [6.732, 10.186, 12.322], [9.982, 6.001, 10.404], [4.874, 8.179, 12.114], [7.139, 3.821, 8.409], [3.289, 6.166, 11.695], [9.204, 5.132, 5.447], [2.08, 5.098, 11.445], [6.347, 9.361, 5.785], [3.873, 10.435, 6.187], [2.102, 4.788, 9.811], [5.551, 9.5, 11.446], [7.524, 7.031, 5.704], [6.05, 5.928, 11.947], [10.382, 1.339, 9.086], [2.306, 0.413, 6.329], [2.164, 1.387, 10.537], [7.704, 5.474, 6.041], [7.001, 9.549, 8.885], [0.225, 5.644, 5.834], [2.143, 3.384, 6.099], [7.676, 8.526, 6.265], [5.615, 3.677, 7.88], [6.231, 4.824, 5.635], [2.024, 1.841, 5.595], [4.874, 6.685, 9.744], [8.714, 2.228, 10.822], [0.423, 7.21, 5.378], [0.58, 5.734, 7.428], [1.295, 9.807, 5.663], [1.266, 4.502, 5.27], [0.193, 8.676, 6.103], [4.766, 6.734, 11.367], [7.659, 5.971, 12.096], [8.798, 1.501, 9.371], [8.458, 6.358, 10.726], [6.886, 1.082, 13.168], [4.346, 10.477, 11.031], [3.078, 0.746, 11.756], [9.162, 6.842, 21.896], [9.482, 5.876, 15.464], [7.413, 9.595, 23.669], [5.666, 8.306, 23.289], [0.722, 7.571, 14.388], [2.167, 4.322, 21.706], [4.002, 0.735, 16.196], [3.917, 1.912, 23.728], [5.316, 8.069, 17.801], [10.487, 1.166, 16.12], [3.885, 8.176, 19.933], [9.169, 3.063, 23.294], [0.414, 0.478, 22.195], [5.671, 4.314, 21.709], [0.418, 1.912, 23.722], [5.702, 2.736, 17.872], [2.076, 0.228, 18.147], [7.364, 0.189, 20.062], [9.164, 8.307, 23.288], [9.143, 9.217, 19.594], [3.91, 9.596, 23.663], [7.414, 7.154, 23.716], [3.895, 0.251, 19.973], [2.17, 5.369, 18.492], [4.183, 5.538, 20.119], [7.359, 8.2, 19.545], [7.414, 5.723, 22.189], [4.031, 2.022, 14.562], [9.202, 0.252, 18.322], [5.664, 0.22, 18.154], [5.637, 9.276, 19.606], [0.217, 5.522, 20.151], [2.16, 9.338, 19.622], [3.912, 7.156, 23.715], [3.915, 4.351, 23.661], [0.371, 1.44, 18.425], [0.496, 6.72, 18.554], [0.41, 9.597, 23.66], [3.913, 5.725, 22.189], [9.155, 4.102, 19.597], [7.412, 2.906, 19.797], [7.419, 1.91, 23.73], [3.915, 0.478, 22.201], [0.416, 4.353, 23.657], [5.651, 4.111, 19.584], [5.668, 9.565, 21.711], [2.165, 6.844, 21.891], [5.669, 3.06, 23.296], [2.168, 1.592, 21.907], [1.862, 2.538, 17.252], [5.664, 6.838, 21.899], [0.47, 0.236, 20.101], [2.162, 9.568, 21.705], [9.167, 4.317, 21.706], [2.168, 3.064, 23.292], [5.668, 1.589, 21.914], [3.821, 6.713, 18.512], [9.158, 2.804, 17.856], [9.165, 1.593, 21.91], [7.416, 0.475, 22.202], [7.558, 0.689, 16.404], [5.332, 5.329, 17.82], [0.452, 8.193, 19.953], [2.164, 8.308, 23.285], [2.161, 7.886, 18.009], [3.81, 1.403, 18.18], [0.414, 5.727, 22.184], [7.419, 4.351, 23.664], [9.159, 9.568, 21.709], [7.46, 1.426, 18.383], [9.002, 7.703, 14.847], [0.415, 7.157, 23.711], [9.489, 5.322, 17.98], [8.221, 6.994, 13.194], [7.438, 4.497, 16.4], [0.626, 5.406, 14.006], [5.881, 9.858, 16.115], [7.363, 8.108, 15.893], [1.307, 9.683, 14.491], [4.689, 3.673, 15.348], [8.938, 0.642, 15.332], [9.643, 9.638, 14.746], [2.125, 4.057, 19.764], [7.408, 6.795, 17.798], [5.731, 0.854, 14.307], [9.188, 4.373, 16.489], [0.595, 3.042, 19.652], [9.417, 7.912, 17.947], [1.979, 1.834, 14.662], [3.62, 3.057, 19.419], [7.372, 5.399, 19.853], [5.793, 4.042, 16.613]]}, "structure_after_r2SCAN": {"cell_angstrom": [10.5, 10.5, 29.0], "elements": "O O Si O Si O O O O O Si Si O O O O O O O Si O O Si O O O O O Si O O O O Si O Si O Si O O Si O O O Si O O O Si O Si Si Si Si Si O O O O O O O O O Si Si Si Si O Si O Si O O O Hf O O O O O O O Hf Hf O O O O O Hf Hf O O O O O O Hf Hf O O Hf O Hf O O Hf Hf O Hf Hf O O Hf O Hf O O Hf O O O O O O Hf O Hf O O Hf O O O Hf O Hf Hf O O Hf Hf O O O O Dy Dy O Dy O Al O Al Dy O Al O O O O O Al", "tags": "11101100100001111100010011001010101110101001101101000000001100000111111121221212111222211121221111211111122112211222122221212222112211121122211211111111111111111111", "positions_angstrom": [[1.771, 4.222, 12.881], [10.111, 4.694, 9.453], [1.241, 0.646, 9.296], [2.556, 7.418, 8.739], [0.488, 2.365, 15.564], [7.894, 1.367, 13.741], [2.048, 0.667, 7.912], [3.734, 3.728, 5.979], [1.286, 9.611, 9.855], [0.396, 8.59, 7.695], [4.088, 7.032, 8.389], [5.14, 9.681, 6.86], [4.251, 5.845, 7.302], [3.583, 2.024, 12.34], [2.265, 10.288, 12.77], [8.08, 4.241, 12.395], [0.084, 7.335, 9.747], [0.54, 5.861, 11.65], [7.866, 5.01, 7.59], [4.957, 4.532, 6.663], [5.914, 10.472, 8.062], [8.186, -0.018, 9.416], [1.022, 4.642, 8.553], [4.654, 8.32, 7.599], [6.277, 2.336, 11.962], [6.242, 8.892, 10.122], [7.579, 8.41, 7.89], [7.849, 2.363, 8.329], [7.49, 3.192, 11.306], [9.134, 9.117, 5.818], [-0.472, 3.623, 15.249], [1.551, 3.405, 7.641], [7.027, 4.08, 10.015], [1.189, 8.236, 9.043], [6.38, 10.177, 12.326], [9.98, 6.027, 10.403], [4.681, 8.123, 11.988], [7.139, 3.821, 8.409], [3.406, 5.878, 11.76], [9.204, 5.132, 5.447], [2.042, 5.02, 11.514], [6.347, 9.361, 5.785], [3.873, 10.435, 6.187], [2.066, 4.735, 9.853], [5.332, 9.453, 11.33], [7.524, 7.031, 5.704], [6.123, 6.013, 12.062], [10.309, 1.32, 8.97], [2.306, 0.413, 6.329], [1.955, 1.405, 10.508], [7.704, 5.474, 6.041], [7.001, 9.549, 8.885], [0.225, 5.644, 5.834], [2.143, 3.384, 6.099], [7.676, 8.526, 6.265], [5.615, 3.677, 7.88], [6.231, 4.824, 5.635], [2.024, 1.841, 5.595], [4.866, 6.617, 9.74], [8.654, 2.17, 10.822], [0.423, 7.21, 5.378], [0.58, 5.734, 7.428], [1.295, 9.807, 5.663], [1.266, 4.502, 5.27], [0.193, 8.676, 6.103], [4.78, 6.618, 11.369], [7.727, 5.845, 12.291], [8.757, 1.482, 9.363], [8.505, 6.354, 10.943], [6.465, 1.139, 13.056], [4.133, 10.412, 10.851], [2.939, 0.736, 11.628], [8.525, 6.64, 21.586], [9.671, 5.968, 15.949], [6.776, 9.392, 23.36], [5.028, 8.104, 22.98], [0.557, 7.669, 14.46], [1.53, 4.12, 21.396], [3.326, 0.502, 15.823], [3.28, 1.71, 23.419], [4.687, 7.903, 17.519], [9.971, 1.115, 15.936], [3.263, 7.977, 19.646], [8.532, 2.861, 22.984], [-0.223, 0.276, 21.886], [5.034, 4.112, 21.4], [-0.219, 1.71, 23.413], [5.199, 2.621, 17.514], [1.463, 0.065, 17.834], [6.713, 0.009, 19.75], [8.526, 8.104, 22.979], [8.539, 9.11, 19.291], [3.273, 9.394, 23.354], [6.777, 6.952, 23.407], [3.286, 0.047, 19.623], [1.53, 5.19, 18.091], [3.455, 5.299, 19.796], [6.798, 8.064, 19.165], [6.777, 5.521, 21.88], [3.44, 1.986, 14.274], [8.611, 0.201, 18.094], [5.056, 0.075, 17.8], [5.006, 9.116, 19.276], [-0.323, 5.34, 19.81], [1.52, 9.129, 19.3], [3.275, 6.954, 23.406], [3.277, 4.149, 23.352], [-0.191, 1.317, 18.146], [-0.151, 6.488, 18.1], [-0.227, 9.395, 23.351], [3.276, 5.523, 21.88], [8.509, 3.942, 19.356], [6.795, 2.718, 19.529], [6.782, 1.708, 23.421], [3.278, 0.276, 21.892], [-0.221, 4.151, 23.348], [5.036, 3.936, 19.293], [5.031, 9.362, 21.402], [1.528, 6.642, 21.582], [5.032, 2.858, 22.987], [1.53, 1.39, 21.598], [1.341, 2.435, 16.953], [5.027, 6.636, 21.59], [-0.131, 0.038, 19.793], [1.525, 9.366, 21.396], [8.53, 4.115, 21.397], [1.53, 2.862, 22.982], [5.031, 1.387, 21.605], [3.184, 6.544, 18.214], [8.548, 2.769, 17.546], [8.528, 1.391, 21.6], [6.779, 0.273, 21.893], [7.048, 0.477, 16.151], [4.775, 5.19, 17.535], [-0.231, 7.992, 19.523], [1.526, 8.106, 22.976], [1.562, 7.718, 17.711], [3.187, 1.226, 17.829], [-0.223, 5.525, 21.874], [6.782, 4.148, 23.355], [8.522, 9.366, 21.4], [6.832, 1.277, 18.086], [8.834, 7.771, 15.322], [-0.222, 6.955, 23.402], [8.576, 5.306, 17.923], [8.496, 6.483, 13.563], [6.941, 4.558, 16.012], [0.196, 5.571, 13.91], [5.346, 9.735, 15.75], [6.858, 7.972, 15.633], [1.041, 9.768, 14.448], [4.152, 3.572, 15.106], [8.468, 0.56, 15.137], [9.281, 9.594, 14.616], [1.533, 3.94, 19.446], [6.643, 6.635, 17.486], [5.275, 0.969, 14.171], [8.676, 4.326, 16.346], [0.006, 2.888, 19.355], [8.903, 7.957, 17.388], [1.373, 1.807, 14.368], [3.019, 2.865, 19.077], [6.656, 5.225, 19.665], [5.318, 3.957, 16.29]]}, "notes_on_the_results": {"known_limit": "Where our DFT code holds a lanthanide's 4f shell in the core, it uses pslibrary's PAW files with an added f projector. That projector was set by agreement with VASP, so a repeat in VASP isn't wholly independent. "}, "run_times": ["melt and quench of 2 cells with the learned potential PET-MAD, 64 runs (164 atoms): 2,225 to 6,183 s each on 4 vCPUs (AMD EPYC, Intel Xeon).", "r²SCAN relaxation in our DFT code, 128 runs (164 atoms): 113 to 864 s each on 16 vCPUs (AMD EPYC, Intel Xeon).", "HSE06 single point in our DFT code, 4 runs (164 atoms): 510 to 821 s each on 16 vCPUs (AMD EPYC, Intel Xeon)."]}